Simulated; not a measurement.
{"formula": "Zr2Ru3Sb2", "space_group": "R3m", "property": "refractive index and optical absorption", "method": {"name": "r²SCAN by independent particles, moved to HSE06's gap, without excitons, local fields, phonons or spin–orbit coupling", "program": "dft", "known_error": "In our tests on 54 crystals with direct gaps over 1.2 eV, it missed the refractive index measured below the gap by 3% on average, while Abbe numbers were about a quarter too high, and absorption near the edge was often only half the measured."}, "notes": ["The onsets share the error of HSE06's gap. In our tests on 13 compounds of Ru, Rh or Os without moments, to which it gave under 2.3 eV, HSE06's gap was always wider than the measured one, by 0.35 eV on average."], "caution": "Some of these results are doubtful; see the notes after them.", "structure": {"cell": {"a": 4.504, "c": 21.958}, "sites": [["Zr", "3a", 0, 0, 0], ["Zr", "3a", 0, 0, 0.4922], ["Ru", "3a", 0, 0, 0.1245], ["Ru", "3a", 0, 0, 0.6185], ["Ru", "3a", 0, 0, 0.8729], ["Sb", "3a", 0, 0, 0.2511], ["Sb", "3a", 0, 0, 0.7433]], "relaxed_in": "r²SCAN", "starting_structure": "a calculated one from the Open Quantum Materials Database"}, "values": {"refractive_index_at_long_wavelengths": 4.6, "electronic_permittivity": 21.1, "refractive_index_at_589_nm": 5.51, "refractive_index_at_589_nm_by_polarisation": {"across c": 5.52, "along c": 5.5}, "birefringence_at_long_wavelengths": 0.047, "birefringence_at_589_nm": 0.016, "abbe_number": null, "onset_of_direct_absorption_at_1_per_μm_eV": 1.35, "onset_above_band_gap_eV": 0.15, "onset_of_direct_absorption_at_10_per_μm_eV": 1.75, "direct_absorption_at_589_nm_per_μm": 68, "efficiency_of_an_ideal_solar_cell_0.5_μm_thick_by_direct_absorption_percent": 28.4}, "ground_state": {"method": "r²SCAN", "program": "dft", "energy_above_hull_meV_per_atom": 0, "magnetic_order": "none"}, "notes_on_the_results": {"notes": ["Every transition is moved up by 0.36 eV, which makes the least direct gap 1.34 eV, as in HSE06. The band gap in HSE06 is 1.20 eV, and without phonons nothing is absorbed between the two.", "The transition across r²SCAN's least direct gap, at Γ, is allowed: its Kane energy 2|p|²/m is 1.30 eV, as a mean over polarisations (1.3 across c and 1.4 along c). Several states lie at each end, and the Kane energy is summed over those at one end.", "The polarisations' onsets lie close together: their spread, from where one reaches 1 per μm to where all do, is 0.01 eV.", "Up to 8 eV, the mean ε₂, smoothed, has peaks of 32 at 2.1 eV, 26 at 2.7 eV and 22 at 4.6 eV.", "Light of 589 nm lies above the direct gap, so the index there is the real part of a complex one, which we haven't tested and which can change fast with the wavelength. The mean index doesn't rise from 656 nm to 486, where it is 6.76 and 5.24, so it has no Abbe number.", "Sunlight (AM1.5G) offers 40.2 mA/cm² above the band gap of 1.20 eV, of which a film 500 nm thick on a mirror, with no reflection at its front, absorbs 34.4 by direct transitions. With only the radiative loss of a perfect absorber with that gap, a film's efficiency would be 28.4%.", "Spin–orbit coupling, which is left out, narrows the least direct gap by 0.05 eV, and may move the onsets by as much.", "The remaining notes are on the crystal's structure and ground state.", "Without spin–orbit coupling, a narrow gap in r²SCAN of a compound of Sb, Te, Hg or Tl can be too wide as well as too narrow."]}, "run_times": {"this_property": ["HSE06 single point with band energies (7 atoms, 108 k-points, bands at 5 k-points): 30 s on 16 vCPUs (AMD EPYC).", "r²SCAN single point with independent-particle optics, 2 runs (7 atoms, 256 k-points): 23 s (1 k-point for the optics, 36 empty bands) and 16 min (51 empty bands) on 4 vCPUs (AMD EPYC).", "Together these used 74 vCPU-minutes."]}}